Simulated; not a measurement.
{"series": "The resistivity of foreign atoms on the Y site of YSi", "what_changes": "the foreign element", "about": "These values are gathered from the members' own records, and the series may have further members that aren't given here. A pair of members is compared in the methods that have both. The methods disagree on it if two put it in opposite orders, each by more than any stated margin, and it's otherwise too close to tell if one is within that margin. Signs are counted likewise. A percentage is null where the mean size is within the margin. Agreement between methods doesn't show that they're right.", "quantities": [{"quantity": "the added resistivity in the dilute limit, in µΩ·cm per at.%, as a mean over directions", "methods_and_checks": ["The cold residual resistivity of a lone relaxed defect, by plane-wave PAW DFT, with no spin–orbit coupling. This method passed its lab check on elemental metals. The main method differed from the measured residual resistivities of 67 solutes and vacancies, in 12 elemental metals, by 30% on average, where our limit for passing is 35%. The 6 vacancies were off by a factor of 1.6 on average (5 too high), and the 12 solutes in cobalt by a factor of 1.6 on average (11 too low). The worst was a magnetic solute, too low by a factor of 4.9 in r²SCAN, but within a quarter in three other functionals. The main method differed from 6 less certain values, among them Ru's only two, by a factor of 2.3 on average. We found no measurement for Rh, Ir or a compound."], "members": [{"member": "C in a hole 2.2 Å from a vacancy on the Y site", "note": "In r²SCAN it lies 0.4 eV above two separate defects, C between the sites and a vacancy on the Y site, so it's probably only metastable against parting into those.", "r²SCAN": 96.5, "PBEsol": 92.3, "RPBE": 93.9, "LAK": 96.3}, {"member": "N in a hole 2.2 Å from a vacancy on the Y site", "note": "In r²SCAN it lies 0.4 eV above two separate defects, N between the sites and a vacancy on the Y site, so it's probably only metastable against parting into those.", "r²SCAN": 81.5, "PBEsol": 78.3, "RPBE": 79.4, "LAK": 81.4}, {"member": "O in a hole 2.5 Å from a vacancy on the Y site", "note": "In r²SCAN it lies 0.4 eV above two separate defects, O between the sites and a vacancy on the Y site, so it's probably only metastable against parting into those.", "r²SCAN": 77.9, "PBEsol": 75.4, "RPBE": 76.1, "LAK": 77.7}, {"member": "Cl bound to a vacancy on the Y site", "r²SCAN": 89.9, "PBEsol": 83.9, "RPBE": 86.3, "LAK": 90.3}], "agreement": {"margin": 0.1, "all methods": {"on_each_member's_sign": {"agree": 4, "disagree": 0}, "on_each_pair's_order": {"agree": 6, "disagree": 0}}, "PBEsol against r²SCAN": {"on_each_member's_sign": {"agree": 4, "disagree": 0}, "on_each_pair's_order": {"agree": 6, "disagree": 0}, "mean_difference": -3.98, "mean_absolute_difference_as_percent_of_the_mean_size": 4.6, "mean_absolute_difference_in_changes_between_members_as_percent_of_their_mean_size": 17.9}, "RPBE against r²SCAN": {"on_each_member's_sign": {"agree": 4, "disagree": 0}, "on_each_pair's_order": {"agree": 6, "disagree": 0}, "mean_difference": -2.53, "mean_absolute_difference_as_percent_of_the_mean_size": 2.9, "mean_absolute_difference_in_changes_between_members_as_percent_of_their_mean_size": 9.2}, "LAK against r²SCAN": {"on_each_member's_sign": {"agree": 4, "disagree": 0}, "on_each_pair's_order": {"agree": 6, "disagree": 0}, "mean_difference": -0.025, "mean_absolute_difference_as_percent_of_the_mean_size": 0.3, "mean_absolute_difference_in_changes_between_members_as_percent_of_their_mean_size": 3.0}}}]}